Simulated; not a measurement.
{"property": "formation energy and charge levels of a defect in a 2D semiconductor or insulator", "host": "monolayer SnO (litharge type)", "formula": "SnO", "defect": "C on a site of Sn", "symbol": "C_Sn", "series": ["Atoms on a site of Sn, in monolayer SnO, with what is put in changing", "Monolayers with C on the site of a cation, with the host changing"], "method": "Plane-wave PAW DFT in our DFT code, on a free-standing monolayer that repeats only in its plane, with no symmetry and no vibrations. r²SCAN+rVV10 made 74 rough relaxations in a cell of 64 sites at one k-point, from different sites, remade bonds, random moves and net spins, and from the lowest neutral shapes among 120 relaxations in a learned potential. The search had no starts from the learned potential PET-MAD. In 3,051 other cases its starts gave a neutral form over 0.1 eV (4% of a typical gap) below the other first starts' in 1.0%, and such a form of another defect in 2.4%. That test covered only neutral states. r²SCAN+rVV10 relaxed the lowest few at each charge in the main cell of 100 sites at Γ, and HSE06, which has no dispersion here, relaxed the lowest few of those, and each charge's shape at the next. r²SCAN+rVV10 also tried HSE06's lowest. rev-vdW-DF2 relaxed only r²SCAN+rVV10's lowest, or failing that HSE06's. Each of these three functionals has its own lattice, which is held. Forces were brought under 0.025 eV/Å. The charges from −2 to +2 were tried. The screened hybrid is a single point on HSE06's structure. It is r²SCAN with a share of exact exchange that follows the sheet's calculated screening, from 21% at short range to 100% at long range. Spin–orbit coupling is only in the values that name it, which are single points with any moment along the normal. Each listed charge's lowest state in the main cell was tested by our DFT code's search for lower electronic states. A charged cell is corrected to a lone defect by our own form of the dielectric-slab correction (after Komsa and others, Phys. Rev. X 4, 031044), with r²SCAN+rVV10's static polarisabilities and the far atoms' potentials.", "lab_check_and_known_error": "This kind missed its lab check for levels, sites and ionisation energies, and passed it for the type of doping. The levels were measured by tunnelling in Mo and W dichalcogenides on substrates, while these sheets are free, and are themselves uncertain by 0.1 to 0.35 eV. With spin–orbit shifts added, HSE06's one-electron levels missed 21 measured depths by 0.30 eV on average (14% of the gap, against a mark of 10%), mostly by being shallower, and ordered 87% of clearly different pairs rightly. Its charge transition levels missed 12 by 0.29 eV (15%), the screened hybrid's by 0.27 (14%), and both ordered only 55% rightly. HSE06 had the measured type of doping in 24 of 26 cases, and the site, shape or spin in 10 of 14, some of them measured on thicker crystals, and two hosts' ionisation energies missed by 3% on average. Before doubtful measurements were set aside those were 25 of 29, 10 of 15 and, for three hosts, 6%. No formation energy was checked against a measurement. In r²SCAN+rVV10, and mostly in Mo and W dichalcogenides, a cell about twice as large moved formation energies and levels by 0.02 eV on average (under 1% of the mean energy or gap), though a shallow carrier's can move by 0.2. In that functional VASP repeated 49 formation energies to 0.02 eV on average (0.7% of their mean size), and 99 levels to under 0.01 eV (0.3% of the gap). In 59 cases from across this kind, a search with three times the starts found an HSE06 state that was over 0.1 eV lower (4% of a typical gap) at 10 of 195 charges, by up to 0.85 eV, though at none in a Mo or W dichalcogenide.", "definitions": "A defect counts as named while its guests stay near their sites and no other atom leaves its own by most of a bond. Other defects of the same atoms, such as swaps, weren't searched in full. Charge transition levels are thermodynamic, between the lowest shapes and spins found at each charge, and include the weakly screened energy of charging a sheet in vacuum. Of the band gaps, only the screened hybrid's and G₀W₀'s have that energy too, so a level just beyond another method's edge (a negative depth) can be inside a free sheet's gap. The screened hybrid's depths can be a few tenths of an eV too large, as its gap is mostly wider than G₀W₀'s and lacks spin–orbit coupling. A substrate or a dielectric would narrow the gap, and make donors and acceptors shallower. A carrier spreads over the cell if its mean weight on the outer half of the atoms is over 60% of that on all. A charge that is only such a carrier isn't counted, and a method that doesn't hold a charge has no value for its levels. A defect that is positive at mid-gap acts as a donor, and one that is negative as an acceptor, while a neutral one may still be a deep trap. There two charges are given where a level lies within 0.1 eV, and a neutral defect's spread carrier counts as given up. The screening length is 2π times the in-plane polarisability. One-electron levels are Kohn–Sham eigenvalues above that method's valence band, aligned by the far atoms with no charge correction. They're among the ten bands on either side of the last filled one, less those that spread over the cell. Without spin or spin–orbit coupling each holds two electrons. HSE06's solid reservoirs have r²SCAN+rVV10's cells, which are scaled to its own minimum unless they hold layers, chains or molecules. In a limit that is rich in one of the host's elements, the monolayer sets the other's, and no further compound is considered. A method in which the monolayer is unstable against its elements has no such limits. Heights count from the bent sheet, and nearest atoms are in Å from the defect's middle, with z along the normal. Moments are Hirshfeld's. A small v is a vacancy.", "notes": ["The defects' structures include a slight distortion of the whole sheet.", "C_Sn(+2) fits the model of its charge poorly, so its correction is less sure.", "At the charge +2 the atoms ended as another defect than HSE06's, or didn't settle, in rev-vdW-DF2, so those values are left out.", "At the charge +1 the atoms ended as another defect than HSE06's, or didn't settle, in rev-vdW-DF2, so those values are left out.", "At the charge -1 the atoms ended as another defect than HSE06's, or didn't settle, in rev-vdW-DF2, so those values are left out.", "At the charge -2 the atoms ended as another defect than HSE06's, or didn't settle, in rev-vdW-DF2, so those values are left out.", "The charge -3 wasn't tried, and may be stable too."], "host_values": {"lattice_constants_Å": {"HSE06": [3.778], "r²SCAN+rVV10": [3.755], "rev-vdW-DF2": [3.815]}, "bonds_in_HSE06_Å": {"Sn–O": [2.22]}, "band_gap_eV": {"HSE06": 3.99, "screened hybrid": 5.62, "r²SCAN+rVV10": 3.42, "rev-vdW-DF2": 3.05, "r²SCAN+rVV10 with spin–orbit coupling": 3.41, "G₀W₀ from r²SCAN, on HSE06's structure": 5.5}, "valence_band_from_the_vacuum_eV": {"HSE06": -6.1, "screened hybrid": -7.05, "r²SCAN+rVV10": -5.85, "rev-vdW-DF2": -5.58, "r²SCAN+rVV10 with spin–orbit coupling": -5.86}, "static_screening_length_in_r²SCAN+rVV10_Å": 35.6, "carriers_trapped_by_the_perfect_sheet": {"about": "In the same cells and methods, the sheet with no defect was searched for a pair of holes or of electrons that traps itself, from joined atoms and broken bonds, and in HSE06 for a single carrier, from a few distortions. A positive depth means that they are lower trapped than in the band, and a negative one that the state is metastable. No barrier to trapping was calculated, and none of this was checked against a measurement.", "states": [{"carriers": "an electron", "structure_in_HSE06": "Of the host's atoms, these have drawn apart: O–Sn from 2.22 to 3.40 Å (×2). The sheet bends by 0.2 Å across the cell. The largest moment is 0.62 μB, on Sn.", "transition": "(0/-1)", "below_the_conduction_band_eV": {"HSE06": 0.28, "screened hybrid": 0.99}}, {"carriers": "two electrons", "structure_in_HSE06": "Of the host's atoms, these have drawn together: Sn–Sn from 3.78 to 2.96 Å. Of the host's atoms, these have drawn apart: O–Sn from 2.22 to 3.37 Å (×2) and O–Sn from 2.22 to 3.41 Å (×2). The sheet bends by 0.2 Å across the cell.", "transition": "(0/-2)", "below_the_conduction_band_eV": {"HSE06": 0.14, "screened hybrid": 0.84, "r²SCAN+rVV10": -0.21}}, {"carriers": "a hole", "structure_in_HSE06": "No bond is made or broken. The largest moment is 0.52 μB, on Sn.", "transition": "(+1/0)", "above_the_valence_band_eV": {"HSE06": 0.01, "screened hybrid": 0.78}}, {"carriers": "two holes", "structure_in_HSE06": "One O lies 0.25 Å from the sheet's middle plane, with 1 O at 1.45 Å and 2 Sn at 2.18 and 2.20 Å. A site of O is empty, and around it Sn–Sn is 3.74, 3.85, 3.89, 4.02, 4.16 and 4.33 Å, against 3.54 and 3.78 Å in the perfect sheet. Of the host's atoms, these have drawn apart: O–Sn from 2.22 to 2.68 Å and O–Sn from 2.22 to 2.90 Å. The sheet bends by 0.3 Å across the cell.", "transition": "(+2/0)", "above_the_valence_band_eV": {"HSE06": -1.02, "screened hybrid": -0.39, "r²SCAN+rVV10": -1.55}}]}, "formation_energy_eV_per_formula_unit": {"HSE06": -2.35, "r²SCAN+rVV10": -2.63, "rev-vdW-DF2": -2.62}}, "formation_energy_when_neutral_eV": {"from graphite and α-Sn": {"HSE06": 2.38, "r²SCAN+rVV10": 2.95, "rev-vdW-DF2": 2.66}, "on the two limits": "They are lower bounds, since a guest's own compounds with the host's elements may form first, which can raise them by several eV.", "Sn-rich, with C from graphite": {"HSE06": 2.38, "r²SCAN+rVV10": 2.95, "rev-vdW-DF2": 2.66}, "O-rich, with C from graphite": {"HSE06": 0.03, "r²SCAN+rVV10": 0.32, "rev-vdW-DF2": 0.03}}, "charge_with_the_Fermi_level_at_mid_gap": {"HSE06": "0", "screened hybrid": "0", "r²SCAN+rVV10": "0"}, "charges_stable_within_the_gap": {"HSE06": [2, 0, -1, -2], "screened hybrid": [2, 0, -1, -2]}, "charge_transition_levels": [{"transition": "(+2/+1)", "from_the_vacuum_eV": {"HSE06": -4.58, "screened hybrid": -4.74, "r²SCAN+rVV10": -4.79, "r²SCAN+rVV10 with spin–orbit coupling": -4.8}, "above_the_valence_band_eV": {"HSE06": 1.52, "screened hybrid": 2.32, "r²SCAN+rVV10": 1.06, "r²SCAN+rVV10 with spin–orbit coupling": 1.06}, "below_the_conduction_band_eV": {"HSE06": 2.47, "screened hybrid": 3.3, "r²SCAN+rVV10": 2.35, "r²SCAN+rVV10 with spin–orbit coupling": 2.35}, "notes_on_the_results": {"caution": ["In HSE06 the charge +1 is never the lowest (negative U)."]}}, {"transition": "(+1/0)", "from_the_vacuum_eV": {"HSE06": -4.89, "screened hybrid": -5.08, "r²SCAN+rVV10": -5.12, "r²SCAN+rVV10 with spin–orbit coupling": -5.12}, "above_the_valence_band_eV": {"HSE06": 1.21, "screened hybrid": 1.97, "r²SCAN+rVV10": 0.74, "r²SCAN+rVV10 with spin–orbit coupling": 0.74}, "below_the_conduction_band_eV": {"HSE06": 2.78, "screened hybrid": 3.65, "r²SCAN+rVV10": 2.68, "r²SCAN+rVV10 with spin–orbit coupling": 2.67}, "notes_on_the_results": {"caution": ["In HSE06 the charge +1 is never the lowest (negative U)."]}}, {"transition": "(0/-1)", "from_the_vacuum_eV": {"HSE06": -2.92, "screened hybrid": -3.07, "r²SCAN+rVV10": -3.09, "r²SCAN+rVV10 with spin–orbit coupling": -3.11}, "above_the_valence_band_eV": {"HSE06": 3.18, "screened hybrid": 3.99, "r²SCAN+rVV10": 2.76, "r²SCAN+rVV10 with spin–orbit coupling": 2.75}, "below_the_conduction_band_eV": {"HSE06": 0.81, "screened hybrid": 1.63, "r²SCAN+rVV10": 0.66, "r²SCAN+rVV10 with spin–orbit coupling": 0.66}}, {"transition": "(-1/-2)", "from_the_vacuum_eV": {"HSE06": -2.68, "screened hybrid": -2.7, "r²SCAN+rVV10": -2.67, "r²SCAN+rVV10 with spin–orbit coupling": -2.69}, "above_the_valence_band_eV": {"HSE06": 3.42, "screened hybrid": 4.36, "r²SCAN+rVV10": 3.18, "r²SCAN+rVV10 with spin–orbit coupling": 3.17}, "below_the_conduction_band_eV": {"HSE06": 0.57, "screened hybrid": 1.26, "r²SCAN+rVV10": 0.23, "r²SCAN+rVV10 with spin–orbit coupling": 0.24}}, {"transition": "(+2/0)", "from_the_vacuum_eV": {"HSE06": -4.73, "screened hybrid": -4.91, "r²SCAN+rVV10": -4.95, "r²SCAN+rVV10 with spin–orbit coupling": -4.96}, "above_the_valence_band_eV": {"HSE06": 1.37, "screened hybrid": 2.15, "r²SCAN+rVV10": 0.9, "r²SCAN+rVV10 with spin–orbit coupling": 0.9}, "below_the_conduction_band_eV": {"HSE06": 2.62, "screened hybrid": 3.47, "r²SCAN+rVV10": 2.52, "r²SCAN+rVV10 with spin–orbit coupling": 2.51}}], "agreement_of_the_methods": "HSE06, r²SCAN+rVV10 and rev-vdW-DF2 agree on the sign of the formation energy from the elements, and span 0.57 eV, or 19% of the largest. HSE06, screened hybrid and r²SCAN+rVV10 agree on its charge at mid-gap. From the vacuum, the 3 functionals' (+2/+1) levels span 0.21 eV, or 5% of HSE06's gap. From the vacuum, the 3 functionals' (+1/0) levels span 0.23 eV, or 6% of HSE06's gap. From the vacuum, the 3 functionals' (0/-1) levels span 0.17 eV, or 4% of HSE06's gap. From the vacuum, the 3 functionals' (-1/-2) levels span 0.03 eV, or 1% of HSE06's gap. From the vacuum, the 3 functionals' (+2/0) levels span 0.22 eV, or 6% of HSE06's gap.", "states": [{"charge": 2, "method": "HSE06", "net_spin_μB": 0, "structure": "One O lies 0.93 Å along the normal and 0.95 Å sideways from a site of O, with 3 Sn at 2.08 and 2.10 (×2) Å. One C lies 1.30 Å inwards and 0.17 Å sideways from a site of Sn, with 3 O at 1.26 (×2) and 1.32 Å. Around a taken site of Sn, O–O has closed from 2.67 to 2.19 Å and O–O has closed from 2.67 to 2.20 Å. Those two sites are 2.22 Å apart. Of the host's atoms, these have drawn apart: O–Sn from 2.22 to 2.72 Å, O–Sn from 2.22 to 2.89 Å, O–Sn from 2.22 to 2.91 Å, O–Sn from 2.22 to 3.00 Å and O–Sn from 2.22 to 3.03 Å. The sheet bends by 0.3 Å across the cell.", "Bader_charges_e": ["O -1.33", "C +2.35"], "one_electron_levels_in_the_gap_eV": {"HSE06": ["3.33: empty, 68% on Sn, 27% on O, 5% on C", "3.54: empty, 71% on Sn, 28% on O", "3.73: empty, 67% on Sn, 32% on O"], "r²SCAN+rVV10 with spin–orbit coupling": ["2.64 (×2): empty", "2.86 (×2): empty", "3.02 (×2): empty", "3.17 (×2): empty", "3.24 (×2): empty", "3.35 (×2): empty"]}, "charge_correction_eV": 2.94, "nearest_atoms": ["O -0.03 1.69 -1.23", "C 0.05 -1.30 -0.43", "O 1.15 -0.69 -0.35", "O -1.12 -0.80 -0.47", "O 0.10 -2.62 -0.53", "Sn -0.02 2.68 0.60", "Sn -1.99 1.11 -1.68", "Sn 1.95 1.12 -1.67", "O -2.17 2.80 -0.32", "O 2.13 2.80 -0.32", "Sn -1.94 -3.15 -1.55", "Sn 1.97 -3.28 -1.63", "O -0.02 4.62 -0.32"]}, {"charge": 1, "method": "HSE06", "net_spin_μB": 1, "structure": "One O lies 1.00 Å along the normal and 0.97 Å sideways from a site of O, with 3 Sn at 2.09 Å. One O lies 0.36 Å along the normal and 1.08 Å sideways from a site of O, with 1 C at 1.26 Å and 1 Sn at 2.39 Å. From it, that site's other neighbours are 2 Sn at 2.96 and 3.70 Å. One O lies 0.11 Å along the normal and 0.90 Å sideways from a site of O, with 1 C at 1.30 Å and 1 Sn at 2.26 Å. From it, that site's other neighbours are 2 Sn at 2.79 and 2.91 Å. One C lies 0.88 Å inwards and 0.16 Å sideways from a site of Sn, with 3 O at 1.26 and 1.29 (×2) Å. Of the host's atoms, these have drawn apart: O–Sn from 2.22 to 2.82 Å and O–Sn from 2.22 to 3.28 Å. The sheet bends by 0.3 Å across the cell.", "largest_moments_μB": ["Sn 0.61", "Sn 0.05"], "Bader_charges_e": ["O -1.33", "O -1.32", "O -1.33", "C +2.34"], "one_electron_levels_in_the_gap_eV": {"HSE06": ["1.87: up, filled, 79% on Sn, 20% on O", "3.54: up, empty, 74% on Sn, 26% on O", "3.66: up, empty, 69% on Sn, 29% on O", "3.86: up, empty, 68% on Sn, 31% on O", "3.97: up, empty, 69% on Sn, 30% on O", "3.29: down, empty, 75% on Sn, 23% on O", "3.65: down, empty, 73% on Sn, 27% on O", "3.70: down, empty, 71% on Sn, 28% on O"], "r²SCAN+rVV10 with spin–orbit coupling": ["1.67: filled", "2.71: empty", "2.92: empty", "3.02 (×2): empty", "3.08: empty", "3.38: empty"]}, "charge_correction_eV": 0.75, "nearest_atoms": ["O -0.24 1.86 -1.22", "O 0.73 -0.42 0.17", "O -1.51 -0.34 -0.06", "C -0.40 -0.98 0.09", "O -0.50 -2.27 0.13", "Sn -0.22 2.78 0.65", "Sn -2.19 1.21 -1.56", "Sn 1.68 1.03 -1.48", "Sn 3.43 -1.07 1.19", "Sn -3.94 -0.90 1.18", "O -3.66 -2.62 -0.09", "Sn -2.00 -2.91 -1.34", "O 3.25 -2.71 -0.21", "O 3.46 0.67 0.01", "O 1.95 2.84 -0.29", "O -2.38 2.92 -0.24", "O -4.06 0.82 -0.04", "Sn 1.94 -3.32 -1.80", "O -0.18 4.72 -0.29"], "next_states_found": [{"higher_by_eV": {"HSE06": 0.7}, "net_spin_μB": 1, "structure": "One O lies 0.54 Å along the normal and 0.72 Å sideways from a site of O, with 1 C at 1.34 Å and 2 Sn at 2.32 and 2.35 Å. From it, that site's other neighbours are 1 Sn at 3.01 Å. One O lies 0.54 Å along the normal and 0.72 Å sideways from a site of O, with 1 C at 1.34 Å and 2 Sn at 2.32 and 2.35 Å. From it, that site's other neighbours are 1 Sn at 3.02 Å. One C lies 1.21 Å inwards and 0.55 Å sideways from a site of Sn, with 3 O at 1.34 (×2) and 1.38 Å. From it, that site's other neighbours are 1 O at 2.96 Å. The sheet bends by 0.3 Å across the cell."}, {"higher_by_eV": {"HSE06": 0.91}, "net_spin_μB": 1, "structure": "One O lies 0.95 Å along the normal and 0.91 Å sideways from a site of O, with 3 Sn at 2.09 Å. One O lies 0.31 Å along the normal and 0.94 Å sideways from a site of O, with 1 C at 1.33 Å and 1 Sn at 2.21 Å. From it, that site's other neighbours are 2 Sn at 2.73 and 3.35 Å. One C lies 1.41 Å inwards and 0.23 Å sideways from a site of Sn, with 3 O at 1.33, 1.35 and 1.37 Å. Around a taken site of Sn, O–O has closed from 2.67 to 2.22 Å. Of the host's atoms, these have drawn apart: O–Sn from 2.22 to 2.76 Å and O–Sn from 2.22 to 3.13 Å. The sheet bends by 0.3 Å across the cell."}]}, {"charge": 0, "method": "HSE06", "net_spin_μB": 0, "structure": "One O lies 0.17 Å outwards and 1.36 Å sideways from a site of Sn, with 1 C at 1.24 Å and 1 Sn at 2.38 Å. From it, that site's other neighbours are 3 O at 2.20, 3.50 and 4.12 Å. One C lies 0.72 Å inwards and 1.34 Å sideways from a site of Sn, with 2 O at 1.24 and 1.30 Å and 1 Sn at 2.29 Å. A site of O is empty, and around it Sn–Sn is 3.77, 3.87 and 3.96 Å, against 3.54 and 3.78 Å in the perfect sheet. Those two sites are 2.22 Å apart. Of the host's atoms, these have drawn apart: O–Sn from 2.22 to 3.08 Å. The sheet bends by 0.2 Å across the cell.", "Bader_charges_e": ["O -1.27", "C +1.29"], "one_electron_levels_in_the_gap_eV": {"HSE06": ["0.06: filled, 57% on Sn, 38% on O, 5% on C", "0.14: filled, 53% on Sn, 37% on O, 10% on C", "3.58: empty, 67% on Sn, 28% on O, 5% on C", "3.73: empty, 70% on Sn, 27% on O"], "r²SCAN+rVV10 with spin–orbit coupling": ["0.11 (×2): filled", "0.18 (×2): filled", "2.90 (×2): empty", "3.15 (×2): empty"]}, "nearest_atoms": ["O -0.31 -0.07 1.34", "C 0.26 -0.74 0.47", "O 1.45 -1.22 0.68", "O -2.31 1.89 0.14", "Sn -2.66 0.28 1.42", "Sn -0.88 -1.63 -1.30", "Sn -0.79 2.32 -1.28", "O -2.56 -1.39 -0.01", "O 1.05 2.69 -0.33", "O -0.61 -3.39 -0.10", "O 3.22 0.55 -0.69", "Sn 2.75 -1.44 -1.11", "Sn 1.00 -3.73 1.33"], "next_states_found": [{"higher_by_eV": {"HSE06": 0.12}, "net_spin_μB": 0, "structure": "One C lies 1.03 Å inwards and 1.15 Å sideways from a site of Sn, with 2 O at 1.27 Å and 1 Sn at 2.28 Å. From it, that site's other neighbours are 2 O at 3.39 Å. Around a taken site of Sn, O–O has closed from 2.67 to 2.22 Å. Of the host's atoms, these have drawn apart: O–Sn from 2.22 to 2.68 Å and O–Sn from 2.22 to 3.10 Å (×2). The sheet bends by 0.2 Å across the cell."}, {"higher_by_eV": {"HSE06": 0.83}, "net_spin_μB": 0, "structure": "One O lies 1.02 Å along the normal and 1.05 Å sideways from a site of O, with 3 Sn at 2.09 Å. One O lies 0.30 Å along the normal and 1.05 Å sideways from a site of O, with 1 C at 1.27 Å and 1 Sn at 2.39 Å. From it, that site's other neighbours are 2 Sn at 2.85 and 3.74 Å. One O lies 0.09 Å along the normal and 1.03 Å sideways from a site of O, with 1 C at 1.30 Å and 1 Sn at 2.24 Å. From it, that site's other neighbours are 2 Sn at 2.73 and 3.02 Å. One C lies 0.90 Å inwards and 0.14 Å sideways from a site of Sn, with 3 O at 1.27 and 1.29 (×2) Å. Of the host's atoms, these have drawn together: Sn–Sn from 3.78 to 2.95 Å. Of the host's atoms, these have drawn apart: O–Sn from 2.22 to 2.73 Å, O–Sn from 2.22 to 3.06 Å, O–Sn from 2.22 to 3.30 Å, O–Sn from 2.22 to 3.42 Å and O–Sn from 2.22 to 3.53 Å. The sheet bends by 0.4 Å across the cell."}]}, {"charge": -1, "method": "HSE06", "net_spin_μB": 1, "structure": "One O lies 0.32 Å beyond the sheet's outer plane of atoms, with 1 C at 1.24 Å and 1 Sn at 2.41 Å. One C lies 0.66 Å inwards and 1.36 Å sideways from a site of Sn, with 2 O at 1.24 and 1.30 Å and 1 Sn at 2.27 Å. From it, that site's other neighbours are 2 O at 3.40 and 3.58 Å. A site of O is empty, and around it Sn–Sn is 3.31, 3.62 and 3.90 Å, against 3.54 and 3.78 Å in the perfect sheet. Those two sites are 2.22 Å apart. Of the host's atoms, these have drawn apart: O–Sn from 2.22 to 3.09 Å and O–Sn from 2.22 to 3.16 Å. The sheet bends by 0.3 Å across the cell.", "largest_moments_μB": ["Sn 0.43", "Sn 0.31"], "Bader_charges_e": ["O -1.28", "C +1.29"], "one_electron_levels_in_the_gap_eV": {"HSE06": ["0.04: up, filled, 60% on Sn, 39% on O", "0.08: up, filled, 60% on Sn, 40% on O", "0.13: up, filled, 56% on Sn, 38% on O, 6% on C", "0.24: up, filled, 55% on Sn, 37% on O, 8% on C", "1.74: up, filled, 76% on Sn, 21% on O", "3.74: up, empty, 70% on Sn, 27% on O", "0.07 (×2): down, filled, 60% on Sn, 40% on O", "0.15: down, filled, 58% on Sn, 39% on O", "0.33: down, filled, 54% on Sn, 33% on O, 13% on C", "3.07: down, empty, 75% on Sn, 21% on O", "3.83: down, empty, 70% on Sn, 27% on O"], "r²SCAN+rVV10 with spin–orbit coupling": ["0.07 (×2): filled", "0.10 (×2): filled", "0.19 (×2): filled", "0.28: filled", "0.35: filled", "1.62: filled", "2.57: empty", "3.18: empty", "3.28: empty"]}, "charge_correction_eV": 0.73, "nearest_atoms": ["O -0.36 -0.22 1.51", "C 0.26 -0.69 0.55", "O 1.43 -1.24 0.74", "Sn -0.85 -0.91 -1.42", "O -2.39 2.04 0.16", "Sn -2.69 0.37 1.42", "O -2.53 -1.20 -0.08", "Sn -0.87 2.40 -1.36", "O 1.02 2.67 -0.45", "O 3.20 0.58 -0.60", "O -0.67 -3.50 0.27", "Sn 2.72 -1.42 -1.05", "Sn 1.06 -3.67 1.46"], "next_states_found": [{"higher_by_eV": {"HSE06": 0.01}, "net_spin_μB": 1, "structure": "One O lies 0.83 Å along the normal and 0.66 Å sideways from a site of O, with 1 C at 1.30 Å and 1 Sn at 2.21 Å. From it, that site's other neighbours are 2 Sn at 2.77 and 3.13 Å. One O lies 0.85 Å along the normal and 0.63 Å sideways from a site of O, with 3 Sn at 2.07 and 2.09 (×2) Å. From it, that site's other neighbours are 1 Sn at 3.52 Å. One O lies 0.36 Å beyond the sheet's outer plane of atoms, with 1 C at 1.25 Å and 1 Sn at 2.39 Å. One C lies 0.62 Å along the normal and 1.18 Å sideways from a site of O, with 2 O at 1.25 and 1.30 Å and 1 Sn at 2.28 Å. A site of Sn is empty, and around it O–O is 3.19 Å, against 2.67 Å in the perfect sheet. A site of O is empty, and around it Sn–Sn is 3.38, 3.71 and 3.75 Å, against 3.54 and 3.78 Å in the perfect sheet. Of the host's atoms, these have drawn apart: O–Sn from 2.22 to 2.77 Å, O–Sn from 2.22 to 2.83 Å and O–Sn from 2.22 to 3.17 Å. The sheet bends by 0.2 Å across the cell."}]}, {"charge": -2, "method": "HSE06", "net_spin_μB": 0, "structure": "One O lies 0.82 Å along the normal and 0.62 Å sideways from a site of O, with 3 Sn at 2.08 (×2) and 2.10 Å. From it, that site's other neighbours are 1 Sn at 3.53 Å. One O lies 0.23 Å beyond the sheet's outer plane of atoms, with 1 C at 1.25 Å and 1 Sn at 2.38 Å. One Sn lies 0.44 Å outwards and 0.78 Å sideways from a site of Sn, with 1 O at 2.23 Å, 1 C at 2.28 Å and 1 Sn at 3.07 Å. From it, that site's other neighbours are 2 O at 3.18 and 3.26 Å. One C lies 0.76 Å inwards and 1.25 Å sideways from a site of Sn, with 2 O at 1.25 and 1.30 Å and 1 Sn at 2.28 Å. From it, that site's other neighbours are 2 O at 3.50 and 3.52 Å. A site of O is empty, and around it Sn–Sn is 3.81 Å, against 3.54 Å in the perfect sheet. Of the host's atoms, these have drawn apart: O–Sn from 2.22 to 2.83 Å and O–Sn from 2.22 to 3.15 Å. The sheet bends by 0.3 Å across the cell.", "Bader_charges_e": ["O -1.35", "O -1.29", "Sn +0.55", "C +1.28"], "one_electron_levels_in_the_gap_eV": {"HSE06": ["0.07 (×2): filled, 61% on Sn, 39% on O", "0.10: filled, 59% on Sn, 41% on O", "0.36: filled, 52% on Sn, 32% on O, 16% on C", "1.94: filled, 80% on Sn, 18% on O", "3.64: empty, 72% on Sn, 26% on O"], "r²SCAN+rVV10 with spin–orbit coupling": ["0.05 (×2): filled", "0.11 (×4): filled", "0.16 (×2): filled", "0.41 (×2): filled", "1.80 (×2): filled", "3.14 (×2): empty"]}, "charge_correction_eV": 2.88, "nearest_atoms": ["O 4.08 1.77 0.74", "O -1.74 -0.72 1.47", "Sn -2.19 -1.28 -1.50", "C -1.10 -1.15 0.49", "O 0.07 -1.68 0.70", "Sn 5.18 1.67 -1.00", "O -3.89 -1.60 -0.11", "Sn 3.54 3.74 1.13", "Sn 3.36 -0.15 1.20", "O 2.03 0.14 -0.41", "O 2.10 3.50 -0.41", "Sn -4.04 -0.12 1.42", "Sn -2.36 1.78 -1.42", "O -2.08 -4.03 0.24", "O -3.78 1.66 0.25", "Sn 1.34 1.82 -1.49", "O 5.39 3.84 -0.11", "O 5.22 -0.45 -0.02", "O -0.44 2.18 -0.44", "Sn 1.39 -1.83 -1.05", "O 7.05 1.62 0.02", "Sn -0.34 -4.19 1.40", "Sn -3.93 -3.66 1.17"]}], "lowest_neutral_shapes_of_the_search": [{"method": "r²SCAN+rVV10, roughly, in the small cell", "above_the_lowest_eV": 0.0, "net_spin_μB": 0, "structure": "One O lies 0.14 Å outwards and 1.39 Å sideways from a site of Sn, with 1 C at 1.24 Å and 1 Sn at 2.40 Å. From it, that site's other neighbours are 3 O at 2.22, 3.33 and 4.11 Å. One C lies 0.76 Å inwards and 1.31 Å sideways from a site of Sn, with 2 O at 1.24 and 1.31 Å and 1 Sn at 2.29 Å. A site of O is empty, and around it O–Sn is 2.09 (×2), 2.13, 2.15, 2.20 and 3.09 Å, against 2.21 Å in the perfect sheet. Those two sites are 2.21 Å apart. Of the host's atoms, these have drawn apart: O–Sn from 2.21 to 3.09 Å. The sheet bends by 0.2 Å across the cell."}, {"method": "r²SCAN+rVV10, roughly, in the small cell", "above_the_lowest_eV": 0.01, "net_spin_μB": 0, "structure": "One C lies 1.10 Å inwards and 1.18 Å sideways from a site of Sn, with 2 O at 1.28 Å and 1 Sn at 2.29 Å. From it, that site's other neighbours are 2 O at 3.33 Å. Around a taken site of Sn, O–O has closed from 2.66 to 2.23 Å. Of the host's atoms, these have drawn apart: O–Sn from 2.21 to 2.67 Å, O–Sn from 2.21 to 2.68 Å, O–Sn from 2.21 to 3.11 Å and O–Sn from 2.21 to 3.12 Å. The sheet bends by 0.2 Å across the cell."}, {"method": "r²SCAN+rVV10, roughly, in the small cell", "above_the_lowest_eV": 0.9, "net_spin_μB": 0, "structure": "One O lies 0.41 Å along the normal and 0.83 Å sideways from a site of O, with 1 C at 1.31 Å and 1 Sn at 2.21 Å. From it, that site's other neighbours are 2 Sn at 2.57 and 3.05 Å and 3 O at 2.66, 3.01 and 3.17 Å. One O lies 0.87 Å along the normal and 0.53 Å sideways from a site of O, with 1 C at 1.31 Å and 2 Sn at 2.26 and 2.43 Å. From it, that site's other neighbours are 3 O at 2.69, 2.88 and 2.97 Å and 1 Sn at 3.15 Å. One C lies 0.16 Å outwards and 0.99 Å sideways from a site of Sn, with 2 O at 1.31 Å. From it, that site's other neighbours are 2 O at 3.35 and 3.52 Å. The sheet bends by 0.2 Å across the cell."}, {"method": "r²SCAN+rVV10, roughly, in the small cell", "above_the_lowest_eV": 0.97, "net_spin_μB": 0, "structure": "One C lies 0.30 Å inwards and 0.61 Å sideways from a site of Sn, with 2 O at 1.31 and 1.34 Å. From it, that site's other neighbours are 2 O at 3.09 and 3.12 Å. Around a taken site of Sn, O–O has closed from 2.66 to 2.13 Å. The sheet bends by 0.2 Å across the cell."}], "run_times": ["r²SCAN+rVV10 single point in our DFT code (64 atoms): 26 s on 4 vCPUs (AMD EPYC).", "r²SCAN+rVV10 rough relaxations of the search, up to eight in turn, in our DFT code, 15 runs (64 atoms): 176 to 2,202 s each on 4 vCPUs (AMD EPYC 9755).", "relaxations with a learned potential, and not DFT (64 atoms): 6 s on one shared H100.", "r²SCAN+rVV10 single point in our DFT code, 7 runs (100 atoms): 32 to 164 s each on 16 vCPUs (AMD EPYC, AMD EPYC 9755).", "r²SCAN+rVV10 relaxation in our DFT code, 10 runs (100 atoms): 187 to 443 s each on 16 vCPUs (AMD EPYC 9755).", "HSE06 single point in our DFT code (100 atoms): 16 s on one H200.", "HSE06 relaxation in our DFT code, 21 runs (100 atoms): 14 to 45 s each on one H100.", "HSE06 search for a lower electronic state in our DFT code, 6 runs (100 atoms): 31 to 38 s each on one H100.", "r²SCAN+rVV10 search for a lower electronic state in our DFT code, 6 runs (100 atoms): 254 to 335 s each on 16 vCPUs (AMD EPYC 9755).", "screened hybrid single point in our DFT code (100 atoms): 31 s on one H200.", "screened hybrid single point with a search for a lower electronic state in our DFT code, 5 runs (100 atoms): 42 to 110 s each on one H100.", "rev-vdW-DF2 single point in our DFT code (100 atoms): 28 s on 16 vCPUs (AMD EPYC).", "rev-vdW-DF2 relaxation with a search for a lower electronic state in our DFT code, 5 runs (100 atoms): 175 to 418 s each on 16 vCPUs (AMD EPYC 9755).", "r²SCAN+rVV10 spin–orbit single point in our DFT code (100 atoms): 14 s on one H100.", "r²SCAN+rVV10 spin–orbit single point with a search for a lower electronic state in our DFT code, 5 runs (100 atoms): 12 to 28 s each on one H100."]}